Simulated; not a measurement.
{"formula": "Rb2BaNb2O7", "space_group": "C2/m", "property": "refractive index and optical absorption", "method": {"name": "r²SCAN by independent particles, moved to HSE06's gap, without excitons, local fields, phonons or spin–orbit coupling", "program": "dft", "known_error": "In our tests on 54 crystals with direct gaps over 1.2 eV, it missed the refractive index measured below the gap by 3% on average, while Abbe numbers were about a quarter too high, and absorption near the edge was often only half the measured."}, "notes": ["The onsets share the error of HSE06's gap. In our tests on 25 oxides of early transition metals to which it gave 2 to 4 eV, HSE06 missed the measured gap, mostly an edge of absorption, by 0.4 eV on average, and was usually too wide.", "Coordinates of k are in the reciprocal axes of the conventional cell.", "The remaining notes are on the crystal's structure and ground state.", "The gap in r²SCAN is typically 20 to 30% too narrow, by our tests."], "structure": {"cell": {"a": 5.737, "b": 5.732, "c": 11.656, "beta": 104.03}, "sites": [["Rb", "4i", 0.1939, 0, 0.3838], ["Ba", "2a", 0, 0, 0], ["Nb", "4i", 0.3934, 0, 0.8094], ["O", "2b", 0, 0.5, 0], ["O", "4i", 0.3278, 0, 0.6472], ["O", "8j", 0.1669, 0.2496, 0.823]], "relaxed_in": "r²SCAN", "starting_structure": "a calculated one from the Open Quantum Materials Database"}, "values": {"refractive_index_at_long_wavelengths": 2.04, "electronic_permittivity": 4.17, "refractive_index_at_589_nm": 2.1, "refractive_index_at_589_nm_by_polarisation": {"nearly perpendicular to the bc plane": 2.07, "along b": 2.09, "at 6° from c": 2.14}, "birefringence_at_long_wavelengths": 0.073, "birefringence_at_589_nm": 0.076, "abbe_number": 24, "onset_of_direct_absorption_at_1_per_μm_eV": 4.29, "onset_above_band_gap_eV": 1.15, "onset_of_direct_absorption_at_10_per_μm_eV": 4.47, "direct_absorption_at_589_nm_per_μm": 0, "efficiency_of_an_ideal_solar_cell_0.5_μm_thick_by_direct_absorption_percent": 0.2}, "ground_state": {"method": "r²SCAN", "program": "dft", "energy_above_hull_meV_per_atom": 0, "magnetic_order": "none"}, "notes_on_the_results": {"notes": ["Every transition is moved up by 0.96 eV, which makes the least direct gap 3.53 eV, as in HSE06. The band gap in HSE06 is 3.14 eV, and without phonons nothing is absorbed between the two.", "The transition across r²SCAN's least direct gap, at the zone-boundary point k = (0, 0, 0.5), is weak: its Kane energy 2|p|²/m is 0.05 eV, as a mean over polarisations. That is summed over the 2 transitions within about 0.03 eV of the lowest. The first transition at that point whose mean Kane energy is 1 eV or more lies 0.79 eV higher.", "Direct absorption that is under 1 per μm, but can still matter in a thick piece, begins at the least direct gap of 3.53 eV.", "Some polarisation reaches 1 per μm at 4.28 eV, and at 4.81 eV all of them do, a spread of 0.53 eV. The first polarisation lies along b and the last perpendicular to the ab plane, 90° apart.", "Up to 11 eV, the mean ε₂, smoothed by 0.1 eV, has peaks of 6.3 at 6.4 eV and 4.4 at 10.3 eV.", "Sunlight (AM1.5G) offers 1.2 mA/cm² above the band gap of 3.14 eV, of which a film 500 nm thick on a mirror, with no reflection at its front, absorbs 0.1 by direct transitions. With only the radiative loss of a perfect absorber with that gap, a film's efficiency would be 0.2%. With so indirect a gap a real film also absorbs with a phonon's help, as silicon does, and could be far more efficient."]}, "run_times": {"this_property": ["HSE06 single point with band energies (12 atoms, 48 k-points, bands at 4 k-points): 36 s on 16 vCPUs (Intel Xeon).", "r²SCAN single point with independent-particle optics (12 atoms, 98 k-points, 102 bands, k·p interpolation between the k-points): 65 s on 4 vCPUs (Intel Xeon).", "r²SCAN single point with independent-particle optics (12 atoms, 98 k-points, 1 k-point for the optics, 36 empty bands): 23 s on 4 vCPUs (Intel Xeon).", "Together these used 15 vCPU-minutes."]}}